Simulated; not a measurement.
{"formula": "YCrIn5", "space_group": "P4/mmm", "property": "magnetocrystalline anisotropy and orbital moments", "method": {"name": "r²SCAN with spin–orbit coupling, in the projected form, by second variation, summed by tetrahedra", "program": "dft", "known_error": "On 20 ferromagnetic metals in our tests, given their measured structures and orders, it had the measured easy direction for 16 and the anisotropy constant within a factor of two for 10, but another order can reverse its sign. r²SCAN has no unique form for spins that can tilt. On 60 random magnets with small cells, in the DFT code but with smearing, older PAW data and coarser k-meshes, the spin–orbit part in its multicollinear form, which we trust less, differed from the projected form's by a median of 21%, and had the other sign for 6. In the projected form, second variation came within 10% of self-consistent runs for 56 of the 58 of those that had both."}, "notes": ["The anisotropy field is 2K/M, the magnetic hardness is √(K/μ₀M²), and the bound on the energy product is for a coercivity as large as that field.", "The anisotropy is for 0 K, and includes the dipolar energy. We haven't tested the orbital moments against measurements.", "An element's sites are numbered as they come in the structure.", "The remaining notes are on the crystal's structure and ground state.", "r²SCAN can give a metal moments that are too large, or that the real one lacks, and can choose the wrong order."], "structure": {"cell": {"a": 4.706, "c": 7.555}, "sites": [["Y", "1a", 0, 0, 0], ["Cr", "1b", 0, 0, 0.5], ["In", "1c", 0.5, 0.5, 0], ["In", "4i", 0, 0.5, 0.296]], "relaxed_in": "r²SCAN", "starting_structure": "a calculated one from the Alexandria database"}, "values": {"anisotropy_constant_MJ_per_m3": 0.93, "anisotropy_energy_meV_per_magnetic_atom": 0.97, "easy_axis": "c", "direction_is_clear_of_the_k_point_error": true, "anisotropy_field_T": 9.7, "magnetic_hardness_parameter": 4.49, "bound_on_the_energy_product_kJ_per_m3": 12, "spin_magnetisation_T": 0.24, "orbital_moments_μB": {"spins along c": {"Y": -0.005, "Cr": -0.039, "In2": -0.004}, "spins along a": {"Y": -0.005, "Cr": -0.027, "In2": -0.002}}}, "ground_state": {"method": "r²SCAN", "program": "dft", "energy_above_hull_meV_per_atom": null, "magnetic_order": "ferromagnetic"}, "notes_on_the_results": {"notes": ["Spin–orbit coupling is added to the collinear state by second variation. In r²SCAN the spin moments within atomic spheres are Y −0.08, Cr 3.52 μB.", "The easy axis is c. Spins at right angles to it, along a, cost 0.97 meV per magnetic atom more, so K = 0.93 MJ/m³, to within about 0.04 from the k-points and how they are summed.", "In meV per magnetic atom, the energy along a less that along c is made of +0.93 from spin–orbit coupling in second variation with smearing, +0.06 from removing the smearing and −0.02 from the dipolar fields between the atoms (without a sample's shape). Half the change in each element's spin–orbit energy is Y +0.08, Cr +0.16, In +0.69. That splits what two elements cause together equally between them, and would add up to the first part if second order were exact.", "Orbital moments are means over a site's atoms, projected on orthogonalised (Löwdin) atomic orbitals, in second variation, and positive where parallel to the atom's spin.", "The dipolar part is summed over the spin density of the run without spin–orbit coupling. It leaves out each atom's field on itself, taking an atom to be all the points that lie nearest to it. With touching spheres as the atoms, it would be −0.03 meV per magnetic atom, in place of −0.02.", "In its projected form, r²SCAN sees the spin density only along the direction that is being tested, so a tilt of the spins away from that direction has no exchange field.", "The finest k-mesh has 1,728 points. The directions' energies are summed on it by tetrahedra, which have no smearing but converge more slowly with the k-mesh. The density, the spin and orbital moments and the elements' shares have a Gaussian smearing of 0.1 eV. The PAW data and the cutoff, of 528 eV, are the defaults of the DFT code.", "The remaining notes are on the crystal's structure and ground state.", "The energy above the hull isn't given."]}, "run_times": {"this_property": ["r²SCAN single point (7 atoms, 216 k-points, spin-polarised): 22 s on 4 vCPUs (Intel Xeon).", "NumPy and SciPy, dipolar sum over the spin density: 5 s on 4 vCPUs (Intel Xeon).", "r²SCAN single point with force-theorem magnetic anisotropy, continued from the converged state (7 atoms, 216 k-points, 1,728-point k-mesh for the non-self-consistent bands, spin-polarised): 2.2 min on 4 vCPUs (Intel Xeon).", "Together these used 10 vCPU-minutes."]}}